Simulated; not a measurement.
{"stack_from_the_bottom_up": "MoSi2(110) | 7 atomic planes of Ti-terminated TiN(111) | MoSi2(110)", "subject": "The electrical resistance and the adhesion of a thin crystalline layer between two conductors, as at the floor of a via in a chip's wiring.", "series": ["Conductors on both sides of 7 atomic planes of Ti-terminated TiN(111) (what changes is the conductor, and with it the match of the lattices)", "Liners between two crystals of MoSi2(110) (what changes is the liner, which is one sheet, a film of about 1 nm, or a few such films)"], "method": {"structure": "Plane-wave PAW r²SCAN in our DFT code, at 0 K, with a smooth cutoff centred on 510 eV and no spin–orbit coupling. The slab has 139 atoms and 53 Å², with vacuum beyond it and a dipole correction. Its crystals share one plane lattice, at which each bulk was relaxed along the normal. Each lead's outer planes keep that bulk's spacing, and the upper ones move as one block. The rest was relaxed with 16 k-points in the plane and 0.2 eV of Gaussian smearing, without spin.", "search": "The learned potentials PET-MAD-XS and PET-MAD proposed forms, in 360 relaxations and short anneals. Those varied each crystal's translation and twin, and the number of each lead's atoms at its face (by whole formula units), which come from or go to its bulk. 2 of 2 independent searches ended within 0.01 J/m² of PET-MAD's lowest. r²SCAN relaxed 3 forms, and the lowest that kept both leads' crystals whole is given, whose start PET-MAD had put 0.01 J/m² over its own. The faces, their terminations and orientation, and the repeat were chosen, and not searched. The interfaces were kept sharp, so mixing and reaction weren't tried.", "resistance": "Landauer transmission at zero bias between two semi-infinite perfect crystals, from plane-wave PAW DFT in our DFT code, in r²SCAN, PBEsol and LAK (the meta-GGA of Lebeda, Aschebrock and Kümmel), all on one structure. The junction's potential comes from a slab of 229 atoms, with about 15 Å or more of each crystal, k-points that span 38 Å or more, a Gaussian smearing of 0.1 eV and no search for lower electronic states. Each crystal's potential comes from a bulk run of its own. The plane waves fade out smoothly around 510 eV in r²SCAN, 480 eV in PBEsol and 570 eV in LAK. The conductance per area, G, is averaged over the electrons' energies at 300 K, with the atoms at rest, and is summed over 100 inequivalent k-points in r²SCAN, on a fixed mesh of 14×14. With G₁ and G₂ the perfect crystals' ballistic conductances, the specific resistance is 1/G − (1/G₁ + 1/G₂)/2, a formula that takes the arriving electrons' directions to be randomised. 1 fΩ m² is 10⁻¹⁵ Ω m².", "adhesion": "The work of adhesion parts two materials. A bare lead is left with a perfect, pure face, for which any atoms come from or go to its bulk, and a film stays on its other side. The stack has the same layers from both ends, so only its upper side was parted. Each half keeps the stack's plane lattice, and was shaken and relaxed by r²SCAN, with no search for reconstructions. The energies are single points with 36 k-points and 0.15 eV of smearing, extrapolated to none, each with a search for lower electronic states, which tries other magnetic orders in r²SCAN only. PBEsol and RPBE use r²SCAN's structures, scaled evenly to their own mean volume of the two leads."}, "checks_and_errors": {"resistance": "This method missed its lab check. On sharp joins of 27 pairs of elemental metals, the main method differed from the resistances measured in cold, mostly sputtered multilayers by a factor of 1.8 on average, with 16 too high, and several off by over threefold. A magnet counted by a quarter of the sum of its two spins' resistances. Without the 4 pairs that mix most in those samples the mean factor was 1.6. Where two pairs' measurements differ by over 75%, it ordered them rightly 83% of the time. Through a layer of h-BN it was many orders of magnitude under the one measurement, whose transferred sheet may not have been in clean contact. We found no usable measurement for a conducting liner, a residue or a compound's join. As a second code, SIESTA with TBtrans repeated 88 of our smaller junctions in PBEsol, on the same structures and by the same formula. Of those, 53 had a liner or residue, and 81 were drawn at random. It gave no result on 2 more. It hadn't finished 2 more. Our DFT code's whole resistance differed from SIESTA's by a median 1.9%, and by at most 17%.", "adhesion": "Works of adhesion missed our lab check, on 12 similar pairs, nearly all with Cu. Clean cells at 0 K differed from the measurements, most of which were made hot, by 99% of their size on average (10 too high).", "our_tests_of_these_stacks": "In 12 stacks, longer leads with refined k-points moved the resistance by under 4%, but by 9% through graphene. In eight, denser k-points moved the work by under 1%. Relaxing 4 Å more of each lead moved the work by up to 3%, and the resistance by up to 4% in six joins and by 5, 9 and 21% through three crystalline films. In 11 such stacks drawn at random, a search of twice the effort from another seed found a form over 0.01 J/m² lower once, by 0.08 J/m². The match matters more: Mo(001) | TiN(001) | Mo(001) had about three times the resistance and twice the adhesion with Mo[100] along TiN[110], atom for atom, as with their cube axes aligned, at 8:9 cells. ", "limits": "The film has no vacancies or grain boundaries, and its atoms are at rest, so it lacks a real film's own resistivity, and its resistance needn't rise with its thickness. A real liner is often amorphous, off its formula or oxidised. A small repeat has no widely spaced misfit dislocations, and fixes the crystals' orientation and strain."}, "layers_in_r²SCAN": {"lower MoSi2": {"crystal": "C11b", "surface_cells": 3, "principal_strains_in_the_plane_percent": [0.4, 0.3], "strain_along_the_normal_percent": -0.1}, "TiN": {"crystal": "rock salt", "surface_cells": 7, "principal_strains_in_the_plane_percent": [-0.6, -0.8], "height_from_its_lowest_atom_to_its_highest_A": 7.44, "mean_and_largest_distance_of_an_atom_from_its_crystal's_site_A": [0.04, 0.11], "least_angle_between_its_closest_rows_of_metal_or_Si_atoms_and_those_of_the_crystal_below_deg": 19}, "upper MoSi2": {"crystal": "C11b", "surface_cells": 3, "principal_strains_in_the_plane_percent": [0.4, 0.3], "strain_along_the_normal_percent": -0.1, "least_angle_between_its_closest_rows_of_metal_or_Si_atoms_and_those_of_the_crystal_below_deg": 19}, "atoms_added_to_the_lower_and_the_upper_lead's_perfect_face": [0, 0]}, "resistance": {"by_method": {"r²SCAN": {"specific_resistance_fOhm_m2": 10.8, "conductance_per_fOhm_m2": 0.05064, "perfect_crystal's_ballistic_conductance_per_fOhm_m2": 0.112, "percent_of_channels_reflected": 54.9, "change_in_the_resistance_on_every_other_k_point_percent": -5.6}, "PBEsol": {"specific_resistance_fOhm_m2": 9.87, "conductance_per_fOhm_m2": 0.05468, "perfect_crystal's_ballistic_conductance_per_fOhm_m2": 0.119, "percent_of_channels_reflected": 53.9, "change_in_the_resistance_on_every_other_k_point_percent": -4.3}, "LAK": {"specific_resistance_fOhm_m2": 12.8, "conductance_per_fOhm_m2": 0.0445, "perfect_crystal's_ballistic_conductance_per_fOhm_m2": 0.104, "percent_of_channels_reflected": 57.0, "change_in_the_resistance_on_every_other_k_point_percent": -4.8}}, "range_across_methods_as_percent_of_their_mean": 26.4, "what_it_adds_to_a_via_of_10_by_10_nm_in_r²SCAN_ohm": 108}, "adhesion": {"TiN | upper MoSi2": {"work_of_adhesion_J_m2": {"r²SCAN": 4.37, "PBEsol": 4.57, "RPBE": 3.83}, "work_functions_of_the_parted_faces_in_r²SCAN_eV": {"lower half": 4.55, "upper half": 4.13}}}, "with_copper_for_comparison": {"Cu(111) | 7 atomic planes of Ti-terminated TiN(111) | Cu(111)": {"specific_resistance_fOhm_m2": {"r²SCAN": 3.88, "PBEsol": 3.66, "LAK": 4.08}, "work_of_adhesion_J_m2": {"r²SCAN": 3.7, "PBEsol": 3.89, "RPBE": 3.01}}}, "bonds_and_charges_in_r²SCAN": {"lower MoSi2 | TiN": {"spacing_of_the_two_first_layers_A": 2.32, "their_ranges_of_heights_A": [0.41, 0.13], "pairs_of_the_two_materials": {"Si-N": {"shortest_A": 3.42}, "Si-Ti": {"shortest_A": 2.47, "within_3.07_A": {"per_nm2": 24.3, "mean_A": 2.74}}, "Mo-N": {"shortest_A": 3.64}, "Mo-Ti": {"shortest_A": 2.63, "within_3.48_A": {"per_nm2": 15.0, "mean_A": 2.99}}}, "atoms_at_the_interface": {"lower MoSi2": {"Si": {"atoms": 6, "mean_bader_charge_e": -0.46}, "Mo": {"atoms": 3, "mean_bader_charge_e": -0.21}}, "TiN": {"Ti": {"atoms": 7, "mean_bader_charge_e": 1.4}}}}, "TiN | upper MoSi2": {"spacing_of_the_two_first_layers_A": 2.32, "their_ranges_of_heights_A": [0.13, 0.41], "pairs_of_the_two_materials": {"N-Si": {"shortest_A": 3.42}, "N-Mo": {"shortest_A": 3.64}, "Ti-Si": {"shortest_A": 2.47, "within_3.07_A": {"per_nm2": 24.3, "mean_A": 2.74}}, "Ti-Mo": {"shortest_A": 2.63, "within_3.48_A": {"per_nm2": 15.0, "mean_A": 2.99}}}, "atoms_at_the_interface": {"TiN": {"Ti": {"atoms": 7, "mean_bader_charge_e": 1.4}}, "upper MoSi2": {"Mo": {"atoms": 3, "mean_bader_charge_e": -0.21}, "Si": {"atoms": 6, "mean_bader_charge_e": -0.46}}}}, "the leads' deeper relaxed planes": {"lower MoSi2": {"Si": {"atoms": 12, "mean_bader_charge_e": -0.08}, "Mo": {"atoms": 6, "mean_bader_charge_e": 0.18}}, "upper MoSi2": {"Mo": {"atoms": 6, "mean_bader_charge_e": 0.18}, "Si": {"atoms": 12, "mean_bader_charge_e": -0.08}}}, "net_bader_charge_e_per_nm2": {"lower MoSi2": -6.1, "TiN": 12.3, "upper MoSi2": -6.1}}, "notes": ["In r²SCAN, PBEsol and LAK: a crystal has few channels. ", "r²SCAN found moments of up to 0.7 μB in the lower half, counting the slab's far faces.", "PBEsol found moments of up to 0.6 μB in the lower half, counting the slab's far faces.", "RPBE found moments of up to 0.6 μB in the lower half, counting the slab's far faces."], "structure": {"about": "The relaxed slab. Its first 18 atoms and its next 18 are perfect crystal, which the lower and the upper lead continue.", "cell_A": [[7.8514, 0.0, 0.0], [-3.9257, 6.8136, 0.0], [0.0, 0.0, 44.0]], "atoms_A": [["Si", -1.292, 2.271, 8.761], ["Si", 2.634, 0.0, 8.761], ["Si", 2.634, 4.542, 8.761], ["Si", 5.218, 4.542, 8.761], ["Si", 1.292, 2.271, 8.761], ["Si", 5.218, 0.0, 8.761], ["Mo", 3.926, 2.271, 8.761], ["Mo", 0.0, 0.0, 8.761], ["Mo", 0.0, 4.542, 8.761], ["Si", -1.292, 4.542, 6.5], ["Si", 2.634, 2.271, 6.5], ["Si", 6.559, 0.0, 6.5], ["Si", 1.292, 0.0, 6.5], ["Si", 1.292, 4.542, 6.5], ["Si", 5.218, 2.271, 6.5], ["Mo", 3.926, 4.542, 6.5], ["Mo", 0.0, 2.271, 6.5], ["Mo", 3.926, 0.0, 6.5], ["Mo", 0.361, 2.644, 34.21], ["Mo", 4.287, 4.915, 34.21], ["Mo", 4.287, 0.373, 34.21], ["Si", 6.92, 0.373, 34.21], ["Si", 2.994, 2.644, 34.21], ["Si", -0.931, 4.915, 34.21], ["Si", 5.579, 2.644, 34.21], ["Si", 1.653, 4.915, 34.21], ["Si", 1.653, 0.373, 34.21], ["Mo", 0.361, 4.915, 36.471], ["Mo", 0.361, 0.373, 36.471], ["Mo", 4.287, 2.644, 36.471], ["Si", -0.931, 2.644, 36.471], ["Si", 2.994, 4.915, 36.471], ["Si", 2.994, 0.373, 36.471], ["Si", -2.273, 4.915, 36.471], ["Si", 5.579, 0.373, 36.471], ["Si", 1.653, 2.644, 36.471], ["Si", 2.676, 2.386, 15.586], ["Si", 2.543, 6.805, 15.585], ["Si", -1.236, 4.437, 15.591], ["Si", 1.328, 4.549, 15.3], ["Si", 5.213, 2.274, 15.706], ["Si", -2.639, 6.807, 15.633], ["Mo", 0.056, 2.242, 15.493], ["Mo", -0.045, 6.769, 15.495], ["Mo", 3.917, 4.601, 15.482], ["Si", 2.654, 4.554, 13.228], ["Si", -1.306, 2.258, 13.321], ["Si", 2.615, 0.001, 13.309], ["Si", 5.217, 0.007, 13.294], ["Si", -2.615, 4.54, 13.314], ["Si", 1.305, 2.266, 13.288], ["Mo", -0.017, 4.533, 13.245], ["Mo", 3.929, 2.27, 13.296], ["Mo", 0.003, 0.007, 13.273], ["Si", 6.557, 0.004, 11.031], ["Si", -1.304, 4.543, 11.012], ["Si", 2.634, 2.267, 11.033], ["Si", 5.222, 2.268, 11.034], ["Si", 1.296, 0.004, 11.037], ["Si", 1.293, 4.541, 11.012], ["Mo", 3.924, 0.001, 11.011], ["Mo", 3.929, 4.539, 11.009], ["Mo", -0.001, 2.273, 11.01], ["Ti", 1.831, 1.587, 17.849], ["Ti", 4.715, 0.681, 17.883], ["Ti", 3.594, 6.51, 17.887], ["Ti", -1.529, 5.587, 17.85], ["Ti", 1.284, 4.566, 17.767], ["Ti", 4.084, 3.543, 17.894], ["Ti", -0.958, 2.672, 17.887], ["N", 1.303, 0.026, 19.056], ["N", 0.187, 5.86, 19.012], ["N", 2.974, 4.881, 19.011], ["N", -2.081, 3.935, 19.026], ["N", 0.739, 2.948, 19.017], ["N", 3.539, 1.937, 19.022], ["N", 6.375, 1.012, 19.023], ["Ti", 0.174, 1.322, 20.238], ["Ti", 2.985, 0.348, 20.217], ["Ti", 1.869, 6.173, 20.216], ["Ti", 4.672, 5.213, 20.223], ["Ti", -0.376, 4.249, 20.229], ["Ti", 2.418, 3.272, 20.213], ["Ti", 5.233, 2.295, 20.269], ["N", 3.54, 6.519, 21.488], ["N", -1.507, 5.536, 21.489], ["N", 1.302, 4.559, 21.476], ["N", 4.106, 3.593, 21.486], ["N", -0.94, 2.626, 21.495], ["N", 1.868, 1.649, 21.482], ["N", 4.673, 0.667, 21.484], ["Ti", 6.343, 1.012, 22.755], ["Ti", 1.302, 0.024, 22.754], ["Ti", 0.187, 5.864, 22.734], ["Ti", 2.98, 4.89, 22.702], ["Ti", -2.057, 3.913, 22.758], ["Ti", 0.737, 2.936, 22.742], ["Ti", 3.54, 1.972, 22.748], ["N", 1.838, 6.174, 23.949], ["N", 4.673, 5.249, 23.949], ["N", -0.378, 4.237, 23.954], ["N", 2.442, 3.25, 23.945], ["N", 5.239, 2.304, 23.961], ["N", 0.175, 1.325, 23.959], ["N", 2.984, 0.346, 23.915], ["Ti", 4.619, 0.675, 25.084], ["Ti", 3.497, 6.505, 25.088], ["Ti", -1.47, 5.598, 25.122], ["Ti", 1.319, 4.513, 25.084], ["Ti", 4.128, 3.642, 25.077], ["Ti", -0.923, 2.619, 25.204], ["Ti", 1.89, 1.598, 25.122], ["Mo", 4.296, 2.584, 27.489], ["Mo", 0.305, 4.944, 27.479], ["Mo", 0.406, 0.416, 27.477], ["Si", 3.001, 0.379, 27.338], ["Si", -0.967, 2.637, 27.672], ["Si", 3.0, 4.911, 27.265], ["Si", 1.598, 2.748, 27.38], ["Si", -2.315, 4.8, 27.385], ["Si", 5.67, 0.381, 27.386], ["Mo", 4.284, 4.915, 29.675], ["Mo", 4.284, 0.365, 29.698], ["Mo", 0.378, 2.652, 29.727], ["Si", 2.976, 2.646, 29.657], ["Si", -0.944, 4.92, 29.684], ["Si", 6.921, 0.365, 29.677], ["Si", 1.667, 4.928, 29.65], ["Si", 1.672, 0.371, 29.662], ["Si", 5.559, 2.632, 29.743], ["Mo", 0.363, 0.372, 31.96], ["Mo", 4.283, 2.647, 31.962], ["Mo", 0.362, 4.912, 31.961], ["Si", 2.99, 4.917, 31.937], ["Si", 2.991, 0.368, 31.934], ["Si", -0.932, 2.645, 31.959], ["Si", 5.581, 0.368, 31.94], ["Si", 1.665, 2.643, 31.959], ["Si", -2.273, 4.919, 31.938]]}, "run_times": ["r²SCAN relaxation of a bulk crystal, in our DFT code (3 atoms): 16 s on 16 vCPUs (AMD EPYC).", "r²SCAN relaxation of a bulk crystal, in our DFT code (2 atoms): 5 s on 8 vCPUs (AMD EPYC).", "r²SCAN relaxation of the bulk crystals on their common plane lattice, in our DFT code (2 atoms): 134 s on 16 vCPUs (Intel Xeon).", "search for the stack's forms with the learned potentials PET-MAD-XS and PET-MAD, 2 runs (139 atoms): 742 to 835 s each on 16 vCPUs (AMD EPYC).", "r²SCAN relaxation of the stack, in our DFT code, 3 runs (139 atoms): 26 to 40 s each on one H200.", "r²SCAN single point, in our DFT code, 4 runs (45 to 139 atoms): 23 to 93 s each on one H200.", "r²SCAN relaxation of one of the parted halves, in our DFT code, 3 runs (45 to 94 atoms): 13 to 28 s each on one H200.", "PBEsol relaxation of a bulk crystal, in our DFT code (3 atoms): 18 s on 16 vCPUs (AMD EPYC).", "PBEsol single point, in our DFT code, 3 runs (45 to 139 atoms): 16 to 39 s each on one H200.", "RPBE relaxation of a bulk crystal, in our DFT code (3 atoms): 26 s on 16 vCPUs (AMD EPYC).", "RPBE single point, in our DFT code, 3 runs (45 to 139 atoms): 18 to 35 s each on one H200.", "r²SCAN transmission in our DFT code (229 atoms): 88 s on one H200.", "PBEsol transmission in our DFT code (229 atoms): 83 s on one H200.", "LAK transmission in our DFT code (229 atoms): 96 s on one H100."]}